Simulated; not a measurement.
{"formula": "Zr2Se3", "space_group": "P-31c", "property": "orbital make-up of the electronic states", "method": {"name": "r²SCAN, with Löwdin's projections of the states", "program": "our DFT code", "known_error": "In our tests on 61 crystals, our DFT code and VASP agreed within 0.05 eV on a centre and 1 point on a share nine times in ten, but another choice of orbitals often changes a share by 10 to 60% of itself, and typically moves a centre by 0.1 eV, or by 0.3 for an early metal's d and 0.7 for a metal's p."}, "notes": ["Our DFT code projects the states on free atoms' orbitals, made orthogonal by Löwdin's method, and our own script averages over energy, so counts and shares are approximate.", "A shell's centre is the mean energy of the middle 80% of its filled states, over all its element's atoms, and its marks are the means around their 10% and 90% points. Its count includes its share of the bonds, so a formally empty shell has one too.", "Energies are from the Fermi level, and states are counted down to −17 eV. A shell may have gaps between its marks, so its centre is a mean and needn't be a level. Weight in a distant band can pull a mark far out, and the centre too.", "Densities of states are of both spins, and are converged to about 5%, except beside narrow peaks and in dips. Those at the Fermi level are averaged over about 0.1 eV, so beside a steep edge they take in its tail.", "The rest of the states lies in shells that aren't named, such as most elements' outer s, or in no orbital, as between the atoms. Most metals' empty p shells aren't projected on, so their neighbours' counts and shares take in part of that weight.", "These states are calculated without spin–orbit coupling, which would split Se 4p.", "The remaining notes are on the crystal's structure and ground state.", "The crystal lies 23 meV per atom above another structure of this formula, one built by analogy with a form of Hf₂Se₃, in space group Cc."], "structure": {"cell": {"a": 6.541, "c": 12.806}, "sites": [["Zr", "2b", 0, 0, 0], ["Zr", "2c", "1/3", "2/3", 0.25], ["Zr", "4f", "1/3", "2/3", 0.0025], ["Se", "12i", 0.0056, 0.3317, 0.6285]], "relaxed_in": "r²SCAN", "starting_structure": "a calculated one from the Open Quantum Materials Database"}, "values": {"filled_shells": {"Zr 4d": {"electrons_per_atom": 2.9, "centre_eV": null, "lower_mark_eV": null, "upper_mark_eV": -0.3}, "Se 4p": {"electrons_per_atom": 4.5, "centre_eV": -4.08, "lower_mark_eV": -5.6, "upper_mark_eV": -2.6}}, "states_at_the_fermi_level_per_eV_per_atom": 0.42, "mean_states_per_eV_per_atom_in_ranges_from_the_fermi_level": {"−1.5 to 0 eV": 0.27, "−0.3 to 0 eV": 0.43, "0 to 0.3 eV": 0.48, "0 to 1.5 eV": 0.76}, "shares_at_the_fermi_level_percent": {"Zr 4d": 83, "Se 4p": 12, "the rest": 5}, "states_at_the_fermi_level_per_eV_per_atom_of_its_element": {"Zr 4d": 0.87, "Se 4p": 0.083}}, "ground_state": {"method": "r²SCAN", "program": "our DFT code", "energy_above_hull_meV_per_atom": 23, "magnetic_order": "none"}, "notes_on_the_results": {"notes": ["Part of Zr 4d lies far down, among the s bands, which pull its lower mark down to −9.0 eV, and can pull its centre too, which comes out at −3.41 eV, so neither is given as a value.", "Within 1.5 eV of the Fermi level the density of states, per eV and atom and averaged over about 0.1 eV, is highest (1.11) at +1.10 eV. Unaveraged, it is under 0.002, as in a gap or a very light band, from about −1.58 to −1.28 eV."]}, "run_times": {"this_property": ["Our DFT code, r²SCAN single point with density of states (20 atoms, 147 k-points, 720-point k-mesh for the density of states): 32 s on 16 vCPUs (AMD EPYC)."]}}